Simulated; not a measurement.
{"formula": "Pb0.75Ir0.25O2", "space_group": "P4_2/mnm", "property": "random alloy", "of": {"alloy": "Pb1-xIrxO2", "x": 0.25}, "method": {"name": "r²SCAN on a special quasirandom cell of 60 atoms, at 0 K and without the entropy of mixing", "program": "The DFT code, and icet 4.0 for the arrangement", "known_error": "We have no test on such alloys, and in our tests on eight alloys of two metals, the mixing energy missed the measured or fitted one by 17 meV per atom on average, and by 48 in Cu–Au."}, "notes": ["In our tests on metals, r²SCAN made strong magnets' moments 14% too large on average, and gave moments to many that have no magnetic order, which can also shift a mixing energy.", "Without a U, r²SCAN's gap in a compound with moments on an open d shell can be several times too narrow, or missing.", "Spin–orbit coupling is left out, though it is strong on Ir, and can change or remove the moments, and with them the order and any gap.", "The distances are means over each shared site's 6 nearest atoms.", "The formation energy is relative to fcc Ir, fcc Pb and O₂ molecules."], "caution": "Some of these results are doubtful; see the notes after them.", "values": {"mixing_energy_meV_per_atom": 24.5, "interaction_parameter_eV_per_shared_site": 0.392, "formation_energy_eV_per_atom": -0.936, "net_spin_moment_μB_per_atom": 0.1, "mean_sizes_of_spin_moments_in_atomic_spheres_μB": {"Ir": 0.52, "O": 0.05}, "density_g_per_cm3": 9.76, "volume_Å3_per_atom": 13.35, "volume_above_vegards_law_percent": 1.4, "mean_nearest_neighbour_distances_Å": {"Pb–O": 2.19, "Ir–O": 2.0}}, "structure": {"cell": {"a": 4.882, "c": 3.36}, "sites": [[{"Pb": 0.75, "Ir": 0.25}, "2a", 0, 0, 0], ["O", "4f", 0.3083, 0.3083, 0]], "relaxed_in": "r²SCAN", "starting_structure": "one between the relaxed PbO2 and IrO2, both begun in the structure of PbO2, which is a measured one from the Crystallography Open Database"}, "ground_state": {"method": "r²SCAN", "program": "dft", "energy_above_hull_meV_per_atom": 52}, "notes_on_the_results": {"notes": ["Among measured and predicted phases the hull is of PbO2 (P4_2/mnm), Pb2Ir2O7 (Fd-3m) and solid O2 (C2/m), and lies 28 meV per atom below the end members in this structure, from which the mixing energy is taken.", "The mixing energy takes the end members on the cell's own k-points, and would be 24.5 meV per atom with them on their usual meshes. In our tests on small cells of metals, the k-points left errors of up to 4 meV per atom in the mixing energy.", "Neither end member was found to have moments, and the cell was started with parallel spins on Ir. Another cell, which was started without spin, gave a mixing energy of 34.4 meV per atom, at x = 0.25. No other start was tried, so a lower state may exist.", "The structure is the supercell's average, in PbO2's symmetry, and the atoms lie up to 0.29 Å from its sites. A learned potential took the relaxation's first steps, and DFT finished it."]}, "run_times": {"this_property": ["r²SCAN single point, 20 runs: from 4 s (6 atoms, 432 k-points) to 25 s (12 atoms, 160 k-points, spin-polarised, light settings) on 4 vCPUs, summing to 3.3 min.", "r²SCAN single point, 5 runs: from 7 s (12 atoms, 192 k-points, spin-polarised, light settings) to 6.2 min (60 atoms, 120 k-points, spin-polarised) on 16 vCPUs (AMD EPYC), summing to 9.8 min.", "r²SCAN relaxation, 4 runs (6 atoms): from 8 s (192 k-points, 6 steps) to 16 s (180 k-points, spin-polarised, 7 steps) on 4 vCPUs, summing to 48 s.", "r²SCAN relaxation, 4 runs: from 9 s (6 atoms, 588 k-points, spin-polarised, 5 steps) to 6.2 min (60 atoms, 48 k-points, spin-polarised, 6 steps) on 16 vCPUs (AMD EPYC), summing to 10 min.", "r²SCAN single point with band energies, 5 runs (6 atoms): from 4 s (504 k-points, bands at 29 k-points) to 13 s (648 k-points, bands at 312 k-points) on 4 vCPUs (AMD EPYC), summing to 38 s.", "r²SCAN single point with density of states (6 atoms, 250 k-points, 2,000-point k-mesh for the density of states): 20 s on 4 vCPUs (AMD EPYC 7R43).", "r²SCAN+SOC single point with density of states (6 atoms, 250 k-points, 2,000-point k-mesh for the density of states): 44 s on 4 vCPUs (AMD EPYC 9R45).", "r²SCAN+SOC single point with band energies (6 atoms, 250 k-points, bands at 12 k-points): 3 s on one H100 GPU.", "The learned potential PET-MAD, first guess at the structure, which DFT may not use (6 atoms): 11 s on 4 vCPUs (AMD EPYC).", "The learned potential PET-OMat, relaxations of the shaken end members, with the choice of their supercell (60 atoms): 46 s on 4 vCPUs (AMD EPYC).", "icet and the learned potential PET-OMat, search for a special quasirandom structure, and its relaxation to start DFT from (60 atoms): 39 s on 4 vCPUs (AMD EPYC).", "Together these used 5.8 vCPU-hours and 3 s of an H100.", "Of these, the runs added for a random alloy's supercell (methods run: r²SCAN, a learned potential) used 5.8 vCPU-hours.", "A calculation may also rest on runs that weren't added for it.", "Its runs, timed or not, include those on its pure end members."]}}